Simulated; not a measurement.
{"formula": "TaGe", "space_group": "P2_13", "property": "shifts of the vibrations at Γ with pressure", "method": {"name": "harmonic modes at Γ, from force constants by perturbation theory in r²SCAN, in cells with 2% less and more volume, with the shape and atoms relaxed", "program": "The DFT code, with our own scripts for the modes and their slopes", "known_error": "In our only test on a metal, Sb, the slope was nearly twice the measured one, while in 14 insulators without moments, half of 62 measured slopes, all under 10 cm⁻¹ per GPa, were met within 0.4."}, "notes": ["A Grüneisen parameter is −d ln ν/d ln V, and a slope is that times the frequency over the bulk modulus, both at zero pressure and 0 K.", "In our tests, two codes' Grüneisen parameters differed by up to 0.15 for lines above 170 cm⁻¹, and mostly by up to 0.4 for those from 90 to 150, and none under 90 was compared. For a line near 90 cm⁻¹ that pressure softens fast, they were −5.9 and −4.4.", "In our tests on 20 non-magnetic metals in r²SCAN, 1.5 times the k-points along each axis changed the highest line's Grüneisen parameter by 3% or less in 18, and by 10 and 14% in the other two.", "The k-points can move a metal's low modes far: in our tests a denser mesh raised one by half in one metal, and made a large imaginary one real in another.", "The values leave out spin–orbit coupling."], "caution": "Some of these results are doubtful; see the notes after them.", "values": {"highest_mode_slope_cm-1_per_GPa": 2.3, "highest_mode_gruneisen_parameter": 1.56, "least_gruneisen_parameter_of_modes_from_50_cm-1": 1.1, "modes": [{"frequency_cm-1": 103, "symmetry": "E", "allowed_in": "Raman", "gruneisen_parameter": 1.1, "slope_cm-1_per_GPa": 0.6, "kinetic_energy_and_motion": "Ta 65%, Ge 35%"}, {"frequency_cm-1": 107, "symmetry": "T", "allowed_in": "Raman and infrared", "gruneisen_parameter": 1.8, "slope_cm-1_per_GPa": 1.0, "kinetic_energy_and_motion": "Ta 79%, Ge 21%"}, {"frequency_cm-1": 128, "symmetry": "T", "allowed_in": "Raman and infrared", "gruneisen_parameter": 1.3, "slope_cm-1_per_GPa": 0.9, "kinetic_energy_and_motion": "Ta 74%, Ge 26%"}, {"frequency_cm-1": 165, "symmetry": "A", "allowed_in": "Raman", "gruneisen_parameter": 1.4, "slope_cm-1_per_GPa": 1.2, "kinetic_energy_and_motion": "Ta 100%"}, {"frequency_cm-1": 180, "symmetry": "T", "allowed_in": "Raman and infrared", "gruneisen_parameter": 2.12, "slope_cm-1_per_GPa": 2.0, "kinetic_energy_and_motion": "Ge 67%, Ta 33%; stretches Ta–Ge"}, {"frequency_cm-1": 186, "symmetry": "E", "allowed_in": "Raman", "gruneisen_parameter": 2.02, "slope_cm-1_per_GPa": 2.0, "kinetic_energy_and_motion": "Ge 65%, Ta 35%; stretches Ta–Ge"}, {"frequency_cm-1": 202, "symmetry": "T", "allowed_in": "Raman and infrared", "gruneisen_parameter": 1.98, "slope_cm-1_per_GPa": 2.1, "kinetic_energy_and_motion": "Ge 76%, Ta 24%; stretches Ta–Ge"}, {"frequency_cm-1": 240, "symmetry": "A", "allowed_in": "Raman", "gruneisen_parameter": 1.57, "slope_cm-1_per_GPa": 2.0, "kinetic_energy_and_motion": "Ge 100%; stretches Ta–Ge"}, {"frequency_cm-1": 279, "symmetry": "T", "allowed_in": "Raman and infrared", "gruneisen_parameter": 1.56, "slope_cm-1_per_GPa": 2.3, "kinetic_energy_and_motion": "Ge 81%, Ta 19%; stretches Ta–Ge"}], "bulk_modulus_GPa": 188}, "structure": {"cell": {"a": 5.109}, "sites": [["Ta", "4a", 0.1108, 0.1108, 0.1108], ["Ge", "4a", 0.4032, 0.4032, 0.4032]], "relaxed_in": "r²SCAN", "starting_structure": "a calculated one from the Alexandria database"}, "ground_state": {"method": "r²SCAN", "program": "dft", "energy_above_hull_meV_per_atom": 18, "magnetic_order": "none"}, "notes_on_the_results": {"notes": ["If it's really a metal, free electrons largely hide the infrared lines.", "A separate calculation of its harmonic spectrum, by frozen waves, found no imaginary mode at its own wavevectors."]}, "run_times": {"this_property": ["r²SCAN relaxation in a fixed cell, 3 runs (8 atoms, 686 k-points): from 6 s (1 step) to 13 s (3 steps) on 16 vCPUs (Intel Xeon), summing to 28 s.", "r²SCAN DFPT Γ-point phonons with their ground state, 3 runs (8 atoms, 686 k-points): 5.1 to 5.9 min each on 16 vCPUs (Intel Xeon), summing to 17 min.", "Together these used 4.6 vCPU-hours."]}}